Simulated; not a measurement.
{"formula": "LiVSi2O6", "space_group": "C2/c", "property": "electric field gradients and quadrupole couplings", "method": {"name": "r²SCAN+U (U = 1 eV on V)", "program": "dft", "known_error": "In our tests on 74 crystals, none a known magnet or with a U, 83 quadrupole couplings lay typically 10% from the measured ones, but small ones can be far off, and in four salts with nearly degenerate d orbitals Fe's Mössbauer splittings were mostly 1.6 to 3 times too large."}, "notes": ["The gradients are for atoms at rest. Vzz is the tensor's principal value of largest size. A coupling is the size of eQVzz/h, for the isotope's tabulated quadrupole moment Q (Stone, IAEA, INDC(NDS)-0833, 2021). A site's number counts its element's sites in the structure's order.", "The gradients are those of the magnetic state, whose order, uneven filling of the orbitals or slight distortion can give a site a gradient or an asymmetry that the structure's symmetry forbids. Where it makes a site's atoms differ, the largest is given. An NQR line leaves out the hyperfine field of that order, which would split it.", "The remaining notes are on the crystal's structure and ground state.", "In our tests on oxides, the gap in r²SCAN with a U missed measured ones by 0.5 eV on average, and was about as often too wide as too narrow.", "r²SCAN+U can choose the wrong magnetic order, or give one to a crystal that really has none."], "caution": "The crystal's structure or ground state is in some doubt; see the notes after the results.", "values": {"sites": {"Li": {"Vzz_1e21_V_per_m2": -0.079, "asymmetry": 0.31, "isotope": "7Li", "quadrupole_coupling_size_MHz": 0.076, "highest_NQR_line_MHz": 0.039}, "V": {"Vzz_1e21_V_per_m2": -8.18, "asymmetry": 0.05, "Vzz_axis": "towards a neighbouring O", "isotope": "51V", "quadrupole_coupling_size_MHz": 10.3, "highest_NQR_line_MHz": 2.2}, "Si": {"Vzz_1e21_V_per_m2": -2.34, "asymmetry": 0.3}, "O1": {"Vzz_1e21_V_per_m2": 4.97, "asymmetry": 0.76, "isotope": "17O", "quadrupole_coupling_size_MHz": 3.07, "highest_NQR_line_MHz": 0.846}, "O2": {"Vzz_1e21_V_per_m2": 6.01, "asymmetry": 0.26, "isotope": "17O", "quadrupole_coupling_size_MHz": 3.72, "highest_NQR_line_MHz": 1.1}, "O3": {"Vzz_1e21_V_per_m2": 8.62, "asymmetry": 0.11, "isotope": "17O", "quadrupole_coupling_size_MHz": 5.34, "highest_NQR_line_MHz": 1.6}}}, "structure": {"cell": {"a": 9.647, "b": 8.597, "c": 5.32, "beta": 109.63}, "sites": [["Li", "4e", 0, 0.2402, 0.25], ["V", "4e", 0, 0.5933, 0.25], ["Si", "8f", 0.2025, 0.0909, 0.7289], ["O", "8f", 0.1176, 0.4122, 0.1581], ["O", "8f", 0.1288, 0.2597, 0.6675], ["O", "8f", 0.1444, 0.0007, 0.4425]], "relaxed_in": "r²SCAN+U (U = 1 eV on V)", "starting_structure": "a measured one from the Crystallography Open Database"}, "ground_state": {"method": "r²SCAN+U", "program": "dft", "energy_above_hull_meV_per_atom": 0, "magnetic_order": "antiferromagnetic"}, "notes_on_the_results": {"notes": ["By Löwdin's projections, V's d orbitals hold 3.21 electrons, and dxy + dx²−y² − (dxz + dyz)/2 − dz² is −0.72, with z along the axis of Vzz. These counts move charge from anions to cations, so they compare only between sites with like neighbours, and to about 0.03 electron. A positive imbalance makes Vzz more positive, but uneven p orbitals, which aren't counted, often outweigh it.", "The remaining notes are on the crystal's structure and ground state.", "The electrons with a U may settle in several states, and this is the lowest that a search found in this cell."]}, "run_times": {"this_property": ["r²SCAN+U single point with electric field gradients (20 atoms, 175 k-points, spin-polarised): 31 s on 16 vCPUs (AMD EPYC).", "r²SCAN+U single point (20 atoms, 175 k-points, spin-polarised): 36 s on 16 vCPUs (AMD EPYC).", "Together these used 18 vCPU-minutes."]}}